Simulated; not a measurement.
{"formula": "PbTcI6", "space_group": "C2/m", "property": "band gap", "method": {"name": "HSE06, without phonons or spin–orbit coupling", "program": "dft", "known_error": "In our one test on a magnet of a 4d or 5d metal HSE06's gap was about 2 eV wider than the measured one, and in 44 magnetic insulators of 3d metals it missed by 0.7 eV on average."}, "notes": ["Whether the gap is direct is judged in the zone of the magnetic cell, which is twice as large as the crystal's primitive cell and folds its bands.", "Spin–orbit coupling, which is left out, may change this gap.", "The remaining notes are on the crystal's structure and ground state.", "r²SCAN+rVV10 can choose the wrong magnetic order, or give one to a crystal that really has none."], "caution": "The crystal's structure or ground state is in some doubt; see the notes after the results.", "structure": {"cell": {"a": 9.004, "b": 11.116, "c": 7.774, "beta": 113.75}, "sites": [["Pb", "2a", 0, 0, 0], ["Tc", "2c", 0, 0, 0.5], ["I", "4i", 0.2725, 0, 0.4267], ["I", "8j", 0.133, 0.1759, 0.7661]], "relaxed_in": "r²SCAN+rVV10", "starting_structure": "a calculated one from the Alexandria database"}, "values": {"band_gap_eV": 1.57, "gap_type": "indirect", "least_direct_gap_eV": 1.62, "band_gap_with_spin_orbit_eV": null}, "ground_state": {"method": "r²SCAN+rVV10", "program": "dft", "energy_above_hull_meV_per_atom": 68, "band_gap_eV": 1.04, "band_gap_with_spin_orbit_eV": 0.93, "magnetic_order": "antiferromagnetic"}, "notes_on_the_results": {"notes": ["HSE06 with spin–orbit coupling isn't set up here for magnets. The change that the coupling makes in r²SCAN+rVV10 would leave a gap of 1.45 eV, but what it does to this partly filled shell there needn't hold in HSE06.", "The remaining notes are on the crystal's structure and ground state.", "The ground state's band edges weren't searched for again with spin–orbit coupling, so its gap with that may be too wide."]}, "run_times": {"this_property": ["HSE06 single point with band energies (16 atoms, 12 k-points, bands at 4 k-points, spin-polarised): 65 s on 32 vCPUs (Intel Xeon)."]}}